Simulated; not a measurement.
{"material": "amorphous Ta₀.₆Ge₀.₄O₂.₃ on Ge", "family": "amorphous insulators on silicon, germanium and other cubic channels", "design": {"channel": "Ge", "host": "Ta", "guest": "Ge", "share": 0.4, "nitrogen": 0}, "what": "one periodic stack of amorphous Ta₀.₆Ge₀.₄O₂.₃ and Ge(001), with two interfaces", "formula": "Ta24Ge104O108", "method": "A stack is periodic, with two abrupt interfaces on Ge(001), and has no native oxide, interlayer, hydrogen or fixed charge. The insulator has just enough extra anions to take the electrons of the faces' cut bonds. The insulator was melted and quenched between the faces by the learned potential PET-MAD, with every mass set to 25 u, under restraints that keep the channel whole, its back bonds free of anions, the anions apart and the film unpolarised. Then r²SCAN relaxed it for up to about eight steps at one k-point, with the channel's inner planes held, and lined up the two sides by the potentials at their atoms. The insulator's edges are medians over 6 cells of the glass alone, which PET-MAD quenched and r²SCAN relaxed. They are from PBE0 with 1/ε∞ of exact exchange, in one snapshot of PET-MAD's zero-point and 300 K vibrations. The channel's edges are HSE06's at r²SCAN's lattice, with the valence edge raised as spin–orbit coupling raises r²SCAN's. The code is our DFT code, but for the channel's lattice and spin–orbit shift and the glass's ε∞, which are VASP's.", "check_against_measurements": {"summary": "This method failed its check, against internal photoemission from one group on 12 channels and photoemission from seven groups on silicon. Between channels, a change in the insulator's conduction edge over the channel's valence edge was 0.68 eV off (root mean square), where 0.5 was allowed and predicting no change gives 0.70. A change of insulator was 0.69 eV off for electrons, against 0.64, and 0.87 for holes, against 0.92. Without silica, both were about twice as far off as predicting no change. Against internal photoemission, the conduction edges of insulators other than silica lay 0.5 eV too low on silicon, on average, and 0.5 eV too high on germanium. Barriers for holes were 0.7 eV too high on average, and Al₂O₃'s and HfO₂'s on silicon 0.9 to 2.3 eV too high. Nine of the alloy channels weren't compared, SiGe among them. The channel's gap, which the barrier for electrons subtracts, is unchecked, as are the density, the permittivity and the bonds.", "properties": {}}, "caveats": ["The potential feels no long-range field, and it sets where the ions near the interface end up, and so the interface's dipole. Melting eight pairs again in r²SCAN moved their mean barriers by up to 0.7 eV, and the standard errors leave that out.", "A stack has a gap if r²SCAN gives it over 0.3 eV at its one k-point. The others are averaged in, and the mean is unsound if they are the majority.", "By our own rule, a cell is partly crystallised if its cations' strongest Bragg peak is over half a perfect crystal's. Glassy ones have 0.15 to 0.4 of it, and some lie between.", "The hybrid's gaps of these glasses can miss those of real films by about 2 eV either way. Silica's is 9.9 eV against a measured 8.9 (Afanas'ev and Stesmans, 2000)."], "this_stack": {"electron_barrier_ev": 2.683, "hole_barrier_ev": 2.957, "r2scan_gap_at_one_k_point_ev": 0.212}, "mean_of_all_stacks": {"electron_barrier_ev": 1.838, "hole_barrier_ev": 3.802, "percent_with_a_gap": 90.0}, "partly_crystallised": false, "strongest_bragg_peak_of_the_cations": 0.172, "mean_atom_of_the_channel_faces": {"bonds_to_insulator_anions": 2.125, "bonds_to_insulator_cations": 0.0, "bonds_along_the_face": 0.0, "share_with_under_four_bonds": 0.0}, "largest_force_left_ev_angstrom": 0.161, "quench_ps": 13.8, "structure_from_learned_potential": {"lattice_angstrom": [[11.361, 0.0, 0.0], [0.0, 11.361, 0.0], [0.0, 0.0, 35.949]], "sites_fractional": [["Ge", 0.999, 0.9749, 0.3897], ["Ge", 0.2962, 0.2855, 0.3943], ["Ge", 0.0251, 0.5223, 0.398], ["Ge", 0.2382, 0.7278, 0.3943], ["Ge", 0.5274, 0.0271, 0.3951], ["Ge", 0.7384, 0.2353, 0.398], ["Ge", 0.503, 0.4981, 0.3939], ["Ge", 0.7695, 0.7831, 0.4019], ["Ge", 0.133, 0.3793, 0.3581], ["Ge", 0.3855, 0.1328, 0.3549], ["Ge", 0.1332, 0.8646, 0.352], ["Ge", 0.3793, 0.6219, 0.3545], ["Ge", 0.6301, 0.3724, 0.356], ["Ge", 0.8816, 0.1276, 0.358], ["Ge", 0.6315, 0.8796, 0.3571], ["Ge", 0.8728, 0.6285, 0.3611], ["Ge", 0.0046, 0.2536, 0.3184], ["Ge", 0.255, 0.0035, 0.3171], ["Ge", 0.9964, 0.7454, 0.3164], ["Ge", 0.2504, 0.5018, 0.3158], ["Ge", 0.5066, 0.2534, 0.315], ["Ge", 0.755, 0.0045, 0.317], ["Ge", 0.5031, 0.7539, 0.3178], ["Ge", 0.7535, 0.5024, 0.3187], ["Ge", 0.125, 0.125, 0.2765], ["Ge", 0.375, 0.375, 0.2765], ["Ge", 0.125, 0.625, 0.2765], ["Ge", 0.375, 0.875, 0.2765], ["Ge", 0.625, 0.125, 0.2765], ["Ge", 0.875, 0.375, 0.2765], ["Ge", 0.625, 0.625, 0.2765], ["Ge", 0.875, 0.875, 0.2765], ["Ge", 0.0, 0.0, 0.237], ["Ge", 0.25, 0.25, 0.237], ["Ge", 0.0, 0.5, 0.237], ["Ge", 0.25, 0.75, 0.237], ["Ge", 0.5, 0.0, 0.237], ["Ge", 0.75, 0.25, 0.237], ["Ge", 0.5, 0.5, 0.237], ["Ge", 0.75, 0.75, 0.237], ["Ge", 0.125, 0.375, 0.1975], ["Ge", 0.375, 0.125, 0.1975], ["Ge", 0.125, 0.875, 0.1975], ["Ge", 0.375, 0.625, 0.1975], ["Ge", 0.625, 0.375, 0.1975], ["Ge", 0.875, 0.125, 0.1975], ["Ge", 0.625, 0.875, 0.1975], ["Ge", 0.875, 0.625, 0.1975], ["Ge", 0.0, 0.25, 0.158], ["Ge", 0.25, 0.0, 0.158], ["Ge", 0.0, 0.75, 0.158], ["Ge", 0.25, 0.5, 0.158], ["Ge", 0.5, 0.25, 0.158], ["Ge", 0.75, 0.0, 0.158], ["Ge", 0.5, 0.75, 0.158], ["Ge", 0.75, 0.5, 0.158], ["Ge", 0.125, 0.125, 0.1185], ["Ge", 0.375, 0.375, 0.1185], ["Ge", 0.125, 0.625, 0.1185], ["Ge", 0.375, 0.875, 0.1185], ["Ge", 0.625, 0.125, 0.1185], ["Ge", 0.875, 0.375, 0.1185], ["Ge", 0.625, 0.625, 0.1185], ["Ge", 0.875, 0.875, 0.1185], ["Ge", 0.0001, 0.9998, 0.0782], ["Ge", 0.2476, 0.2547, 0.0792], ["Ge", 0.996, 0.5001, 0.0793], ["Ge", 0.253, 0.7509, 0.0768], ["Ge", 0.5007, 0.9993, 0.0779], ["Ge", 0.7587, 0.2462, 0.0788], ["Ge", 0.4992, 0.5004, 0.0798], ["Ge", 0.742, 0.7603, 0.0779], ["Ge", 0.1101, 0.3661, 0.0401], ["Ge", 0.3786, 0.1356, 0.041], ["Ge", 0.1343, 0.8844, 0.0373], ["Ge", 0.3695, 0.6116, 0.0387], ["Ge", 0.6377, 0.3868, 0.0439], ["Ge", 0.8583, 0.101, 0.0377], ["Ge", 0.5993, 0.8597, 0.0345], ["Ge", 0.8719, 0.632, 0.0426], ["Ge", 0.0075, 0.2139, 0.003], ["Ge", 0.2419, 0.0367, 0.9987], ["Ge", 0.0182, 0.7326, 0.0052], ["Ge", 0.2196, 0.5033, 0.0018], ["Ge", 0.5285, 0.2512, 0.0067], ["Ge", 0.6861, 0.0097, 0.9891], ["Ge", 0.4836, 0.6992, 0.9875], ["Ge", 0.7275, 0.5364, 0.0023], ["O", 0.1575, 0.9225, 0.8416], ["Ta", 0.8049, 0.1247, 0.9124], ["O", 0.6272, 0.8692, 0.6066], ["Ta", 0.3006, 0.8616, 0.8264], ["O", 0.6931, 0.1188, 0.5879], ["O", 0.77, 0.134, 0.6652], ["O", 0.0162, 0.4801, 0.9465], ["O", 0.3461, 0.5346, 0.8879], ["O", 0.926, 0.9496, 0.6847], ["O", 0.1359, 0.9849, 0.7197], ["O", 0.2678, 0.4431, 0.9575], ["Ta", 0.4373, 0.9442, 0.9291], ["Ta", 0.6855, 0.4829, 0.6565], ["O", 0.2813, 0.5897, 0.7888], ["O", 0.6419, 0.6448, 0.6436], ["O", 0.133, 0.1441, 0.8506], ["O", 0.7598, 0.6685, 0.9034], ["O", 0.4787, 0.782, 0.4869], ["O", 0.0748, 0.5653, 0.8104], ["O", 0.1627, 0.79, 0.703], ["Ta", 0.8246, 0.9688, 0.79], ["Ta", 0.4112, 0.104, 0.6792], ["Ta", 0.5927, 0.9939, 0.5748], ["Ta", 0.9734, 0.474, 0.8426], ["O", 0.374, 0.9324, 0.6785], ["O", 0.2883, 0.7926, 0.4354], ["O", 0.386, 0.7941, 0.9595], ["O", 0.8538, 0.7673, 0.628], ["Ta", 0.2653, 0.5222, 0.8361], ["Ge", 0.0439, 0.0172, 0.8611], ["O", 0.4141, 0.9832, 0.8256], ["O", 0.7907, 0.2973, 0.4397], ["Ge", 0.9349, 0.3271, 0.4569], ["O", 0.9692, 0.4702, 0.4404], ["O", 0.5829, 0.5912, 0.4199], ["O", 0.0209, 0.2319, 0.4282], ["Ta", 0.6072, 0.7607, 0.797], ["Ta", 0.4156, 0.4327, 0.9318], ["O", 0.5755, 0.9538, 0.9569], ["O", 0.4449, 0.5971, 0.946], ["O", 0.0041, 0.7545, 0.765], ["O", 0.6507, 0.9372, 0.5295], ["O", 0.8379, 0.5538, 0.8306], ["O", 0.6408, 0.6599, 0.8463], ["O", 0.9486, 0.2646, 0.9607], ["O", 0.3859, 0.2068, 0.5074], ["O", 0.1932, 0.1634, 0.5592], ["Ta", 0.0136, 0.8534, 0.7188], ["O", 0.3957, 0.3918, 0.4117], ["Ta", 0.6412, 0.8021, 0.4948], ["O", 0.9261, 0.9904, 0.8298], ["O", 0.5857, 0.6213, 0.7693], ["Ta", 0.5161, 0.3595, 0.8528], ["O", 0.2663, 0.8703, 0.776], ["O", 0.4878, 0.343, 0.9685], ["O", 0.0152, 0.9049, 0.8977], ["O", 0.5141, 0.2104, 0.831], ["Ge", 0.1232, 0.2453, 0.8149], ["O", 0.2804, 0.4682, 0.6643], ["O", 0.9875, 0.6616, 0.8898], ["Ge", 0.3812, 0.8759, 0.4629], ["Ta", 0.1294, 0.4758, 0.688], ["O", 0.9492, 0.1153, 0.8904], ["O", 0.4386, 0.2677, 0.6915], ["O", 0.6348, 0.1267, 0.4127], ["O", 0.1306, 0.629, 0.4121], ["O", 0.1262, 0.1301, 0.9844], ["O", 0.6349, 0.6512, 0.9854], ["O", 0.0984, 0.0056, 0.4263], ["O", 0.9323, 0.7153, 0.6978], ["O", 0.9494, 0.9869, 0.7539], ["O", 0.3219, 0.0273, 0.9563], ["Ta", 0.416, 0.622, 0.7594], ["O", 0.4835, 0.0448, 0.8914], ["Ta", 0.309, 0.0945, 0.5287], ["O", 0.8944, 0.8769, 0.4085], ["O", 0.6723, 0.4, 0.8385], ["O", 0.187, 0.331, 0.7125], ["O", 0.1359, 0.1881, 0.7711], ["O", 0.6907, 0.0986, 0.8772], ["Ge", 0.6648, 0.1833, 0.6327], ["O", 0.4408, 0.7494, 0.805], ["O", 0.7528, 0.0109, 0.7373], ["O", 0.8753, 0.4497, 0.8895], ["Ge", 0.0231, 0.6037, 0.7639], ["O", 0.1972, 0.6719, 0.927], ["O", 0.9122, 0.4945, 0.7597], ["O", 0.139, 0.1202, 0.4955], ["O", 0.9846, 0.3255, 0.8221], ["O", 0.8409, 0.5316, 0.6421], ["O", 0.0211, 0.1623, 0.6968], ["O", 0.6891, 0.0542, 0.8055], ["O", 0.0711, 0.5891, 0.6509], ["Ge", 0.657, 0.7821, 0.8821], ["O", 0.428, 0.465, 0.8252], ["O", 0.5242, 0.7796, 0.9062], ["O", 0.328, 0.8637, 0.8924], ["Ge", 0.0874, 0.5717, 0.9157], ["Ta", 0.7212, 0.5256, 0.8717], ["Ge", 0.038, 0.176, 0.5363], ["Ta", 0.8725, 0.0975, 0.7052], ["O", 0.8427, 0.2459, 0.735], ["O", 0.128, 0.6281, 0.9931], ["O", 0.7356, 0.448, 0.7052], ["O", 0.1317, 0.566, 0.7311], ["O", 0.9679, 0.2983, 0.5022], ["O", 0.7749, 0.814, 0.7923], ["O", 0.6815, 0.3349, 0.6299], ["O", 0.5246, 0.1147, 0.6354], ["O", 0.4761, 0.9654, 0.4367], ["Ta", 0.2842, 0.893, 0.7214], ["O", 0.2784, 0.6975, 0.8527], ["O", 0.9432, 0.772, 0.9625], ["O", 0.4138, 0.3152, 0.8937], ["O", 0.306, 0.9558, 0.4954], ["O", 0.6754, 0.8561, 0.6822], ["O", 0.6371, 0.1595, 0.9876], ["Ta", 0.9096, 0.7918, 0.9122], ["O", 0.9771, 0.4056, 0.6902], ["O", 0.5217, 0.4756, 0.6651], ["O", 0.2196, 0.3649, 0.8229], ["O", 0.8027, 0.0273, 0.9559], ["O", 0.1217, 0.488, 0.875], ["O", 0.4383, 0.028, 0.5623], ["Ge", 0.627, 0.9431, 0.7184], ["Ge", 0.404, 0.4151, 0.688], ["Ta", 0.1764, 0.1644, 0.7179], ["O", 0.3251, 0.0734, 0.7307], ["O", 0.5746, 0.8632, 0.7564], ["Ge", 0.8685, 0.3929, 0.7246], ["O", 0.7784, 0.4763, 0.9605], ["Ge", 0.8839, 0.3882, 0.9388], ["O", 0.2522, 0.1463, 0.6689], ["Ge", 0.9296, 0.6527, 0.653], ["Ta", 0.3494, 0.7013, 0.9074], ["O", 0.7752, 0.2834, 0.9197], ["O", 0.5468, 0.0658, 0.7096], ["Ge", 0.1287, 0.14, 0.448], ["O", 0.4083, 0.4827, 0.7322], ["Ge", 0.7037, 0.7827, 0.6405], ["O", 0.7751, 0.8799, 0.8954], ["O", 0.6879, 0.6853, 0.5212], ["O", 0.61, 0.8748, 0.8431], ["Ta", 0.5626, 0.052, 0.8426], ["O", 0.2627, 0.1992, 0.4334], ["O", 0.3805, 0.7386, 0.727], ["O", 0.7216, 0.7962, 0.4485], ["O", 0.5788, 0.4665, 0.897]]}, "structure_after_r2scan": {"lattice_angstrom": [[11.361, 0.0, 0.0], [0.0, 11.361, 0.0], [0.0, 0.0, 35.949]], "sites_fractional": [["Ge", 0.9898, 0.9775, 0.3915], ["Ge", 0.2933, 0.2826, 0.3954], ["Ge", 0.0244, 0.5258, 0.3984], ["Ge", 0.2251, 0.7349, 0.3901], ["Ge", 0.5275, 0.0235, 0.3976], ["Ge", 0.7358, 0.2358, 0.3995], ["Ge", 0.4878, 0.506, 0.401], ["Ge", 0.7714, 0.779, 0.4002], ["Ge", 0.1314, 0.3793, 0.3592], ["Ge", 0.3862, 0.1308, 0.3562], ["Ge", 0.1219, 0.8725, 0.3499], ["Ge", 0.3765, 0.6255, 0.3553], ["Ge", 0.626, 0.3824, 0.3604], ["Ge", 0.8771, 0.1299, 0.3577], ["Ge", 0.6301, 0.8792, 0.3572], ["Ge", 0.8743, 0.6284, 0.3595], ["Ge", 0.004, 0.2536, 0.3185], ["Ge", 0.255, 0.0046, 0.3169], ["Ge", 0.9937, 0.7455, 0.3155], ["Ge", 0.2509, 0.5002, 0.3169], ["Ge", 0.5078, 0.2565, 0.3173], ["Ge", 0.7537, 0.0036, 0.3174], ["Ge", 0.5029, 0.7535, 0.3176], ["Ge", 0.7513, 0.5016, 0.3188], ["Ge", 0.125, 0.125, 0.2765], ["Ge", 0.375, 0.375, 0.2765], ["Ge", 0.125, 0.625, 0.2765], ["Ge", 0.375, 0.875, 0.2765], ["Ge", 0.625, 0.125, 0.2765], ["Ge", 0.875, 0.375, 0.2765], ["Ge", 0.625, 0.625, 0.2765], ["Ge", 0.875, 0.875, 0.2765], ["Ge", 0.0, 0.0, 0.237], ["Ge", 0.25, 0.25, 0.237], ["Ge", 0.0, 0.5, 0.237], ["Ge", 0.25, 0.75, 0.237], ["Ge", 0.5, 0.0, 0.237], ["Ge", 0.75, 0.25, 0.237], ["Ge", 0.5, 0.5, 0.237], ["Ge", 0.75, 0.75, 0.237], ["Ge", 0.125, 0.375, 0.1975], ["Ge", 0.375, 0.125, 0.1975], ["Ge", 0.125, 0.875, 0.1975], ["Ge", 0.375, 0.625, 0.1975], ["Ge", 0.625, 0.375, 0.1975], ["Ge", 0.875, 0.125, 0.1975], ["Ge", 0.625, 0.875, 0.1975], ["Ge", 0.875, 0.625, 0.1975], ["Ge", 0.0, 0.25, 0.158], ["Ge", 0.25, 0.0, 0.158], ["Ge", 0.0, 0.75, 0.158], ["Ge", 0.25, 0.5, 0.158], ["Ge", 0.5, 0.25, 0.158], ["Ge", 0.75, 0.0, 0.158], ["Ge", 0.5, 0.75, 0.158], ["Ge", 0.75, 0.5, 0.158], ["Ge", 0.125, 0.125, 0.1185], ["Ge", 0.375, 0.375, 0.1185], ["Ge", 0.125, 0.625, 0.1185], ["Ge", 0.375, 0.875, 0.1185], ["Ge", 0.625, 0.125, 0.1185], ["Ge", 0.875, 0.375, 0.1185], ["Ge", 0.625, 0.625, 0.1185], ["Ge", 0.875, 0.875, 0.1185], ["Ge", 0.9991, 0.9985, 0.078], ["Ge", 0.2468, 0.2533, 0.0794], ["Ge", 0.9946, 0.4999, 0.0793], ["Ge", 0.2516, 0.749, 0.0765], ["Ge", 0.5005, 0.9967, 0.0776], ["Ge", 0.7605, 0.2431, 0.0788], ["Ge", 0.4991, 0.4991, 0.0795], ["Ge", 0.7405, 0.7587, 0.0774], ["Ge", 0.1038, 0.3596, 0.0405], ["Ge", 0.3728, 0.1291, 0.0405], ["Ge", 0.1276, 0.8767, 0.0359], ["Ge", 0.3626, 0.6041, 0.0376], ["Ge", 0.6343, 0.3791, 0.0434], ["Ge", 0.8505, 0.0907, 0.0373], ["Ge", 0.5925, 0.8517, 0.0335], ["Ge", 0.8645, 0.625, 0.0409], ["Ge", 0.9988, 0.2071, 0.0048], ["Ge", 0.2327, 0.0312, 0.9987], ["Ge", 0.0107, 0.7237, 0.0032], ["Ge", 0.2103, 0.4939, 0.0016], ["Ge", 0.5234, 0.242, 0.0071], ["Ge", 0.6711, 0.9969, 0.9873], ["Ge", 0.4731, 0.6819, 0.9852], ["Ge", 0.7217, 0.5241, 0.9999], ["O", 0.1368, 0.8989, 0.8382], ["Ta", 0.7851, 0.101, 0.9075], ["O", 0.5861, 0.8173, 0.5976], ["Ta", 0.2779, 0.8363, 0.8213], ["O", 0.6519, 0.0595, 0.5798], ["O", 0.7345, 0.0959, 0.656], ["O", 0.0097, 0.4561, 0.9415], ["O", 0.3312, 0.5113, 0.8863], ["O", 0.8913, 0.9155, 0.6765], ["O", 0.1018, 0.9543, 0.7126], ["O", 0.2599, 0.4272, 0.9584], ["Ta", 0.4179, 0.9256, 0.9278], ["Ta", 0.654, 0.4372, 0.645], ["O", 0.2652, 0.5581, 0.7859], ["O", 0.6015, 0.6005, 0.6382], ["O", 0.1105, 0.1209, 0.8439], ["O", 0.7432, 0.6504, 0.8999], ["O", 0.4233, 0.7544, 0.481], ["O", 0.0352, 0.5401, 0.8001], ["O", 0.132, 0.758, 0.6974], ["Ta", 0.7992, 0.9428, 0.7839], ["Ta", 0.3806, 0.0798, 0.6755], ["Ta", 0.5657, 0.929, 0.5601], ["Ta", 0.9549, 0.4555, 0.8373], ["O", 0.3346, 0.9075, 0.6723], ["O", 0.2788, 0.8395, 0.421], ["O", 0.3711, 0.7753, 0.9576], ["O", 0.8127, 0.7291, 0.6201], ["Ta", 0.2574, 0.494, 0.834], ["Ge", 0.0208, 0.9951, 0.855], ["O", 0.3914, 0.9573, 0.8213], ["O", 0.7901, 0.2956, 0.4411], ["Ge", 0.9335, 0.3337, 0.4576], ["O", 0.9604, 0.4776, 0.44], ["O", 0.5391, 0.5981, 0.4353], ["O", 0.0251, 0.2443, 0.4285], ["Ta", 0.5868, 0.7304, 0.7941], ["Ta", 0.4044, 0.4142, 0.9312], ["O", 0.5537, 0.9439, 0.9564], ["O", 0.4343, 0.5796, 0.9438], ["O", 0.9612, 0.7233, 0.7561], ["O", 0.6104, 0.8599, 0.516], ["O", 0.8137, 0.5294, 0.8274], ["O", 0.6184, 0.6348, 0.8441], ["O", 0.9309, 0.2542, 0.9636], ["O", 0.3886, 0.1948, 0.5135], ["O", 0.1839, 0.1497, 0.5607], ["Ta", 0.9807, 0.8215, 0.7107], ["O", 0.3851, 0.3935, 0.4146], ["Ta", 0.5896, 0.7139, 0.4777], ["O", 0.9044, 0.9714, 0.8226], ["O", 0.5605, 0.5896, 0.7672], ["Ta", 0.5026, 0.3281, 0.8524], ["O", 0.2374, 0.8423, 0.7718], ["O", 0.4818, 0.332, 0.9683], ["O", 0.9908, 0.8833, 0.8917], ["O", 0.4895, 0.1839, 0.8281], ["Ge", 0.0994, 0.2252, 0.8092], ["O", 0.2521, 0.4429, 0.6601], ["O", 0.9678, 0.6442, 0.8873], ["Ge", 0.3666, 0.8772, 0.459], ["Ta", 0.0951, 0.447, 0.6802], ["O", 0.93, 0.0912, 0.8859], ["O", 0.3919, 0.2376, 0.696], ["O", 0.6316, 0.1282, 0.4135], ["O", 0.1281, 0.6348, 0.4124], ["O", 0.1198, 0.128, 0.9852], ["O", 0.6261, 0.638, 0.9837], ["O", 0.0769, 0.0082, 0.4305], ["O", 0.9011, 0.6811, 0.6888], ["O", 0.9178, 0.9551, 0.7459], ["O", 0.3058, 0.012, 0.9553], ["Ta", 0.3939, 0.5987, 0.7544], ["O", 0.4665, 0.0166, 0.8877], ["Ta", 0.2957, 0.0839, 0.5276], ["O", 0.8843, 0.881, 0.4098], ["O", 0.6588, 0.3684, 0.839], ["O", 0.1463, 0.3011, 0.7042], ["O", 0.1048, 0.1695, 0.7649], ["O", 0.6687, 0.0832, 0.872], ["Ge", 0.6329, 0.1432, 0.6214], ["O", 0.4197, 0.7273, 0.8001], ["O", 0.7213, 0.978, 0.73], ["O", 0.8594, 0.4317, 0.8868], ["Ge", 0.9786, 0.5719, 0.7545], ["O", 0.1829, 0.6507, 0.924], ["O", 0.8651, 0.4658, 0.7505], ["O", 0.1334, 0.1318, 0.4963], ["O", 0.9624, 0.3042, 0.8184], ["O", 0.8074, 0.4954, 0.6329], ["O", 0.9857, 0.1297, 0.6896], ["O", 0.6631, 0.0273, 0.8], ["O", 0.0374, 0.5561, 0.6417], ["Ge", 0.6385, 0.7608, 0.879], ["O", 0.415, 0.4342, 0.8246], ["O", 0.5078, 0.7612, 0.9041], ["O", 0.3082, 0.8416, 0.8911], ["Ge", 0.0712, 0.5551, 0.9112], ["Ta", 0.705, 0.5021, 0.8699], ["Ge", 0.033, 0.1782, 0.5377], ["Ta", 0.8368, 0.0639, 0.6964], ["O", 0.8057, 0.2123, 0.7267], ["O", 0.1138, 0.6133, 0.9911], ["O", 0.6979, 0.4057, 0.6943], ["O", 0.0938, 0.533, 0.7241], ["O", 0.9657, 0.3076, 0.5029], ["O", 0.7533, 0.7885, 0.7909], ["O", 0.6654, 0.2925, 0.6163], ["O", 0.4875, 0.1097, 0.6341], ["O", 0.4903, 0.9489, 0.4386], ["Ta", 0.2519, 0.8658, 0.7155], ["O", 0.2667, 0.673, 0.8494], ["O", 0.9327, 0.7575, 0.96], ["O", 0.4026, 0.2914, 0.8941], ["O", 0.2853, 0.9662, 0.4872], ["O", 0.6364, 0.8175, 0.6741], ["O", 0.6282, 0.1484, 0.9871], ["Ta", 0.8893, 0.7733, 0.9101], ["O", 0.9413, 0.378, 0.6825], ["O", 0.4913, 0.4087, 0.6536], ["O", 0.1983, 0.3429, 0.8193], ["O", 0.7836, 0.0102, 0.9522], ["O", 0.1046, 0.4784, 0.8685], ["O", 0.412, 0.9792, 0.5556], ["Ge", 0.5981, 0.9036, 0.7118], ["Ge", 0.3743, 0.3828, 0.6827], ["Ta", 0.1405, 0.1349, 0.7112], ["O", 0.2873, 0.0423, 0.7265], ["O", 0.5597, 0.8241, 0.7512], ["Ge", 0.8309, 0.3591, 0.7156], ["O", 0.7696, 0.4632, 0.9576], ["Ge", 0.8729, 0.3694, 0.9365], ["O", 0.2204, 0.1171, 0.6636], ["Ge", 0.895, 0.6172, 0.6441], ["Ta", 0.3349, 0.6812, 0.9046], ["O", 0.7681, 0.2594, 0.9177], ["O", 0.509, 0.0214, 0.7055], ["Ge", 0.1233, 0.1427, 0.4485], ["O", 0.3904, 0.4671, 0.7239], ["Ge", 0.6625, 0.739, 0.6328], ["O", 0.7526, 0.8624, 0.8935], ["O", 0.6266, 0.6103, 0.5103], ["O", 0.5883, 0.8495, 0.8396], ["Ta", 0.5405, 0.0253, 0.8385], ["O", 0.2618, 0.1875, 0.4328], ["O", 0.3553, 0.7174, 0.7228], ["O", 0.7222, 0.7516, 0.4451], ["O", 0.5642, 0.4442, 0.8958]]}, "definitions": "The barrier for holes is the channel's valence edge less the insulator's, and that for electrons is the insulator's conduction edge less the channel's. By our own rule, the glass's valence edge passes over one filled level for every 20 anions, which in oxides usually puts it 0.2 to 0.7 eV under the highest, and with nitrogen can put it further. Its conduction edge passes over up to as many empty levels that are spread over fewer than ten atoms.", "run_times": ["r²SCAN and HSE06 on the channel's crystal in our DFT code (8 atoms): 44 s on 16 vCPUs (Intel Xeon).", "melt, quench and vibrations of the glass with PET-MAD, 6 runs (99 atoms): 1,919 to 2,270 s each on 4 vCPUs (AMD EPYC).", "r²SCAN relaxation of the glass in our DFT code, 6 runs (99 atoms): 188 to 647 s each on 16 vCPUs (AMD EPYC, Intel Xeon).", "levels of the glass in our DFT code, once with HSE06 and twice with dielectric-dependent PBE0, 6 runs (99 atoms): 262 to 554 s each on 16 vCPUs (AMD EPYC, Intel Xeon).", "melt and quench of the insulator on the channel with PET-MAD, 10 runs (236 atoms): 739 to 1,341 s each on 16 vCPUs (AMD EPYC, Intel Xeon).", "r²SCAN relaxation of the stack in our DFT code, 10 runs (236 atoms): 302 to 1,204 s each on 16 vCPUs (AMD EPYC, Intel Xeon)."]}